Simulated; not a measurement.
{"material": "A free film of non-polar orthorhombic (Pbcn) Hf0.5Zr0.5O2 with (011) faces, 12 layers of cations thick, at its crystal's own lattice, bare", "series": ["A free film of non-polar orthorhombic (Pbcn) Hf0.5Zr0.5O2 with (011) faces, at its crystal's own lattice, bare. What changes is the thickness.", "A free film of Hf0.5Zr0.5O2 with faces that come from the fluorite cube's {110}, 12 layers of cations thick, at its crystal's own lattice, bare. What changes is the phase and its face.", "A free film of a compound in the phase non-polar orthorhombic (Pbcn) with (011) faces, 12 layers of cations thick, at its crystal's own lattice, bare. What changes is the compound."], "method": "Plane-wave PAW DFT in VASP 6.6.1, with static nuclei and a 600 eV cutoff, on a neutral periodic film of Hf12Zr12O48 with 14 Å of vacuum and a dipole correction. It was cut from the crystal's r²SCAN+rVV10 structure (indexed on a cell of 4.949, 5.694 and 5.209 Å at 90.0°, 90.0° and 90.0°), with a face of 4.949 × 7.717 Å at 90.0°. Hf and Zr fill alternate planes, which cross the film. Energies are on a 2×1 k-mesh that is shifted off Γ. Levels are on a 2×2 one with Γ, which can miss a band's edge, and so are HSE06's energies, as differences from r²SCAN+rVV10's. One-shot HSE06 is HSE06's energy and levels on r²SCAN+rVV10's orbitals, without self-consistency. There is no vibrational energy, substrate or electrode. The learned potential PET-MAD, with an electrostatic term of ours, relaxed 948 arrangements of a face on 2 cuts between the layers of cations, with the inside held, and then 20 whole films. It also relaxed 8 starts made from the forms that like films take at another thickness or strain, in a smaller cell or in a like compound, or from its own with Hf and Zr exchanged. With steps from PET-MAD, r²SCAN+rVV10 relaxed 1 structure. No larger cell was searched, and no other phase unless this film or a like one fell into it. Every atom was free, with no symmetry. The other functionals' values are single points on that structure and on its crystal's. By our own marks, a film keeps its phase if at most a twentieth of its middle layers' bonds break, as few are new, and as vectors they lie within 0.35 Å of the crystal's on average. A bond that moves by over 1.2 Å counts as broken.", "known_errors": ["r²SCAN+rVV10's bare surface energies, as means over Wulff shapes, against 17 measured on oxides, nearly all by calorimetry on powders: 28% off on average (our mark is 25%), and 7 are too large in size; the changes between them are 79% off (mark 50%), and 37 of 49 go the right way. This missed our marks. The measurements disagree too: monoclinic ZrO2 has 3.45 J/m² by its heat of solution (Radha et al., 2009), and 1.93 by that of adsorbing water (Drazin and Castro, 2015).", "r²SCAN+rVV10's shifts of the outer atoms, against 18 from diffraction on TiO2, Al2O3, MgO and ZnO: 64% off on average (our mark is 40%), and 12 are too large in size; 16 of 18 have the right sign. This missed our marks.", "The crystals' ionisation energies in HSE06, one-shot or self-consistent, against 9 from photoemission on oxides and GaN: 7% off on average (our mark is 10%), and 3 are too large in size; the changes between them are 71% off (mark 50%), and 24 of 27 go the right way. This missed our marks.", "A search with twice the effort, from another seed, found a lower form, by over 0.02 J/m², in 0 of 40 bare films that keep their phase. The largest gain was 0.00 J/m², or 0% of their mean surface energy.", "The records give the forms so found, but a film with no such start may have missed as much.", "In PBEsol, Quantum ESPRESSO's energies for each area differ from VASP's by 1.1% on average, in 82 of our bare films.", "On average over the 306 of our bare Hf0.5Zr0.5O2 films that had both, one-shot HSE06 differs from self-consistent HSE06 by 0.2% in the energy for each area, +0.05 eV (+0.6%) in the ionisation energy and +0.13 eV (+2.4%) in the gap."], "thickness_at_the_crystal's_density_nm": 2.31, "r²SCAN+rVV10_phase": "Of the 66 bonds that its middle has as cut, it has broken 0, and it has made 0 new. As vectors they lie 0.04 Å from the crystal's. The coordination there is 5.8. So it keeps its phase.", "energies": {"about": "The film's energy over that of its crystal, for the area of its two faces, so it's their mean.", "surface_energy_J_per_m2": {"r²SCAN+rVV10": 1.937, "r²SCAN": 1.727, "PBEsol": 1.577, "LDA": 1.763, "one-shot HSE06": 1.597, "spread_as_percent_of_the_main_value": 19}, "the_compound's_usual_phase": "monoclinic (P2₁/c)", "the_film's_energy_over_that_phase's_crystal_meV_per_cation": {"r²SCAN+rVV10": 516.7, "r²SCAN": 450.5, "PBEsol": 459.4, "LDA": 544.7, "one-shot HSE06": 399.3}, "its_own_crystal's_part_of_that_meV_per_cation": {"r²SCAN+rVV10": 131.9, "r²SCAN": 107.4, "PBEsol": 146.2, "LDA": 194.4, "one-shot HSE06": 82.2}}, "r²SCAN+rVV10_stress": {"about": "The film's stress beyond its crystal's, as the mean of its two faces. It's positive where a face would shrink, and x is along the cell's first axis.", "surface_stress_N_per_m": {"xx": -2.42, "yy": -0.8, "xy": -0.08}}, "levels_eV": {"the_top's_vacuum_over_the_bottom's": {"r²SCAN+rVV10": 0.39, "r²SCAN": 0.39, "PBEsol": 0.37, "LDA": 0.37}, "about_the_edges": "Against the vacuum beside each face. The film's own edges are its last filled and first empty levels, wherever in the film they lie. The crystal's edges are those of the bulk, placed by the mean potential at the middle layers' cations, so they leave out surface states and confinement.", "the_film's_own_edges": {"r²SCAN+rVV10": {"top": {"ionisation_energy": 7.41, "electron_affinity": 3.08}, "bottom": {"ionisation_energy": 7.02, "electron_affinity": 2.69}, "gap": 4.33}, "one-shot HSE06": {"top": {"ionisation_energy": 8.18, "electron_affinity": 2.62}, "bottom": {"ionisation_energy": 7.79, "electron_affinity": 2.23}, "gap": 5.56}}, "the_crystal's_edges": {"r²SCAN+rVV10": {"top": {"ionisation_energy": 8.05, "electron_affinity": 2.86}, "bottom": {"ionisation_energy": 7.66, "electron_affinity": 2.46}, "gap": 5.19}, "one-shot HSE06": {"top": {"ionisation_energy": 8.8, "electron_affinity": 2.39}, "bottom": {"ionisation_energy": 8.41, "electron_affinity": 2.0}, "gap": 6.41}}}, "r²SCAN+rVV10_structure": {"about": "Coordinations are Hoppe's effective ones, with their weighted bond lengths. An anion's charge is Bader's, with its hydrogens'. A face's anions are those down to 1.2 Å under its outer layer of cations. As cut, each layer has cations at more than one height, and the spacings are between the layers' mean heights, not between single planes.", "space_group_within_0.05_A": "P1", "its_cut_leaves_two_like_faces": true, "the_crystal": {"coordination": 5.8, "bond_A": 2.089, "bader_charge_e": 2.68, "anions": ["8 O on 3 cations at 2.10 Å, -1.34 e"]}, "layers_of_cations_from_the_top": {"coordination": [4.5, 5.6, 5.9, 5.8, 5.8, 5.8, 5.8, 5.8, 5.8, 5.9, 5.6, 4.5], "bond_A": [2.015, 2.066, 2.094, 2.086, 2.086, 2.089, 2.09, 2.086, 2.087, 2.095, 2.07, 2.023], "bader_charge_e": [2.57, 2.65, 2.68, 2.68, 2.68, 2.68, 2.68, 2.68, 2.68, 2.68, 2.65, 2.57]}, "spacings_between_them_A": [1.555, 1.963, 1.999, 1.873, 1.906, 1.949, 1.902, 1.879, 2.002, 1.938, 1.563], "their_changes_from_the_crystal's_percent": [-19.1, 2.1, 4.0, -2.6, -0.8, 1.4, -1.0, -2.2, 4.2, 0.8, -18.6], "each_face's_anions_and_any_foreign_ones_inside": {"top": ["3 O on 2 cations at 1.98 Å, -1.25 e", "2 O on 3 cations at 2.07 Å, -1.32 e"], "bottom": ["3 O on 2 cations at 1.98 Å, -1.25 e", "2 O on 3 cations at 2.07 Å, -1.32 e"]}, "cell_A": [[4.949, 0.0, 0.0], [0.0, 7.717, 0.0], [0.0, 0.0, 36.6]], "fractional_positions": {"O": "0.6201 0.9348 0.8087; 0.2228 0.5418 0.7935; 0.7546 0.3360 0.7863; 0.2117 0.9416 0.7677; 0.7765 0.6890 0.7500; 0.2742 0.2614 0.7391; 0.7083 0.0642 0.7331; 0.2633 0.6617 0.7221; 0.7341 0.4169 0.7024; 0.2261 0.9928 0.6839; 0.7774 0.8065 0.6770; 0.2750 0.3835 0.6642; 0.7753 0.1481 0.6489; 0.2816 0.7149 0.6350; 0.7293 0.5372 0.6279; 0.2285 0.1115 0.6110; 0.7244 0.8784 0.5950; 0.2178 0.4466 0.5812; 0.7678 0.2670 0.5754; 0.2615 0.8350 0.5610; 0.7669 0.6054 0.5439; 0.2710 0.1732 0.5285; 0.7224 0.9951 0.5222; 0.2214 0.5645 0.5070; 0.7196 0.3335 0.4914; 0.2164 0.9015 0.4771; 0.7648 0.7234 0.4708; 0.2653 0.2924 0.4545; 0.7645 0.0631 0.4375; 0.2742 0.6297 0.4238; 0.7244 0.4502 0.4180; 0.2278 0.0192 0.4036; 0.7268 0.7865 0.3874; 0.2241 0.3593 0.3713; 0.7769 0.1813 0.3644; 0.2748 0.7501 0.3492; 0.7779 0.5138 0.3341; 0.2836 0.0908 0.3223; 0.7318 0.9039 0.3153; 0.2376 0.4804 0.2961; 0.7645 0.2331 0.2755; 0.1932 0.8329 0.2658; 0.7676 0.6348 0.2608; 0.2777 0.2083 0.2489; 0.7031 0.9556 0.2302; 0.2700 0.5660 0.2135; 0.7372 0.3601 0.2061; 0.1185 0.9623 0.1913", "Zr": "0.4524 0.7370 0.7811; 0.9990 0.4492 0.7514; 0.4980 0.1925 0.6897; 0.0093 0.9108 0.6345; 0.4967 0.6381 0.5858; 0.9958 0.3681 0.5323; 0.4936 0.0960 0.4791; 0.9986 0.8227 0.4285; 0.4979 0.5528 0.3746; 0.0118 0.2866 0.3207; 0.4941 0.0077 0.2752; 0.0077 0.7530 0.2183", "Hf": "0.5157 0.1373 0.7788; 0.9972 0.8787 0.7235; 0.5112 0.6065 0.6779; 0.9970 0.3400 0.6239; 0.4991 0.0694 0.5703; 0.9932 0.7962 0.5196; 0.4960 0.5241 0.4663; 0.9960 0.2539 0.4130; 0.5090 0.9821 0.3641; 0.9982 0.7017 0.3086; 0.5036 0.4430 0.2483; 0.9480 0.1584 0.2197"}}, "run_times": ["a crystal's r²SCAN+rVV10 relaxation in VASP, with steps from PET-MAD, 2 runs (12 atoms): 255 to 406 s each on 16 vCPUs (AMD EPYC).", "a search of the faces with the learned potential PET-MAD, 2 runs (72 atoms): 312 to 603 s each on 16 vCPUs (Intel Xeon).", "a film's r²SCAN+rVV10 relaxation in VASP, with steps from PET-MAD (72 atoms): 1,310 s on 16 vCPUs (Intel Xeon).", "relaxations with the learned potential PET-MAD, 2 runs (72 atoms): 50 to 97 s each on 8 vCPUs (AMD EPYC, Intel Xeon).", "a film's single points in VASP, in r²SCAN+rVV10, r²SCAN, PBEsol and the LDA, with Bader's charges by critic2 (72 atoms): 1,111 s on 16 vCPUs (AMD EPYC).", "a film's one-shot HSE06 single point in VASP, after one in r²SCAN+rVV10 (72 atoms): 1,073 s on 32 vCPUs (Intel Xeon).", "a crystal's single points in VASP, in r²SCAN+rVV10, r²SCAN, PBEsol and the LDA, with Bader's charges by critic2 (12 atoms): 188 s on 8 vCPUs (AMD EPYC).", "a crystal's one-shot HSE06 single point in VASP, after one in r²SCAN+rVV10, 3 runs (12 atoms): 189 to 210 s each on 8 vCPUs (AMD EPYC).", "a crystal's single points in VASP, in r²SCAN+rVV10, r²SCAN, PBEsol and the LDA, with Bader's charges by critic2, 2 runs (12 atoms): 199 to 322 s each on 16 vCPUs (AMD EPYC, Intel Xeon)."]}